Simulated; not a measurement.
{"formula": "UOIBr2", "space_group": "C2/m", "property": "refractive index and optical absorption", "method": {"name": "r²SCAN+rVV10 by independent particles, moved to HSE06's gap, without excitons, local fields, phonons or spin–orbit coupling", "program": "dft", "known_error": "We have no test on magnets, and in our tests on 54 other crystals with direct gaps over 1.2 eV, it missed the refractive index measured below the gap by 3% on average."}, "notes": ["Spin–orbit coupling, which is left out, splits a partly filled f shell, and may change the gap and this spectrum markedly.", "The onsets share the error of HSE06's gap. We have no test on such magnets, and in our tests on four magnetic dioxides of actinides HSE06 missed the measured gap by 0.3 eV on average.", "Coordinates of k are in the reciprocal axes of the conventional cell.", "The remaining notes are on the crystal's structure and ground state.", "A partly filled 5f shell has several states in r²SCAN, and a calculation can end in one that is up to 0.1 eV per atom above the lowest, with another gap and another ranking of the magnetic orders.", "The ground state's moments on uranium are the spins alone, without the orbital moments that spin–orbit coupling brings. The real moments on uranium, and their order, may be quite different, or they may vanish.", "r²SCAN puts the filled 5f levels of uranium too high and the empty ones too low, so the real gap may be much wider than r²SCAN's, as it was by 1.5 to 2 eV in our tests of three dioxides.", "With spin–orbit coupling a gap in r²SCAN+rVV10 is usually too narrow, so it needn't be nearer the real one than the gap without.", "r²SCAN+rVV10 can choose the wrong magnetic order, or give one to a crystal that really has none."], "caution": "Some of these results are doubtful; see the notes after them.", "values": {"refractive_index_at_long_wavelengths": 2.3, "electronic_permittivity": 5.29, "refractive_index_at_589_nm": 2.68, "refractive_index_at_589_nm_by_polarisation": {"at 35° from c": 2.36, "at 12° from b": 2.52, "along a": 3.11}, "birefringence_at_long_wavelengths": 0.461, "birefringence_at_589_nm": 0.748, "abbe_number": null, "onset_of_direct_absorption_at_1_per_μm_eV": 1.65, "onset_above_band_gap_eV": 0.08, "onset_of_direct_absorption_at_10_per_μm_eV": 2.27, "direct_absorption_at_589_nm_per_μm": 1.9, "efficiency_of_an_ideal_solar_cell_0.5_μm_thick_by_direct_absorption_percent": 26.3}, "structure": {"cell": {"a": 17.784, "b": 3.967, "c": 10.146, "beta": 121.77}, "sites": [["U", "4i", 0.1992, 0, 0.3152], ["O", "4i", 0.27, 0, 0.5846], ["I", "4i", 0.3607, 0, 0.3147], ["Br", "4i", 0.043, 0, 0.2871], ["Br", "4i", 0.3709, 0, 0.9337]], "relaxed_in": "r²SCAN+rVV10", "starting_structure": "a calculated one, made by putting other elements into a structure from the Materials Project or the Crystallography Open Database and relaxing it with the learned potential PET-OMat"}, "ground_state": {"method": "r²SCAN+rVV10", "program": "dft", "energy_above_hull_meV_per_atom": 26, "magnetic_order": "antiferromagnetic"}, "notes_on_the_results": {"notes": ["Every transition is moved up by 0.83 eV, which makes the least direct gap 1.62 eV, as in HSE06. The band gap in HSE06 is 1.57 eV, and without phonons nothing is absorbed between the two.", "The transition across r²SCAN+rVV10's least direct gap, at a point near k = (0.23, 0, 0.22), is forbidden or nearly so: its Kane energy 2|p|²/m is under 0.01 eV. No transition at that point up to 3.0 eV higher has a mean Kane energy of 1 eV.", "Some polarisation reaches 1 per μm at 1.62 eV, and at 1.92 eV all of them do, a spread of 0.30 eV. The first polarisation lies at 42° from c and the last at 40° from c, 69° apart.", "Up to 9 eV, the mean ε₂, smoothed by 0.1 eV, has peaks of 5.1 at 3.5 eV, 3.9 at 4.1 eV and 2.3 at 7.3 eV.", "Light of 589 nm lies above the direct gap, so the index there is the real part of a complex one, which we haven't tested and which can change fast with the wavelength. The mean index rises by 0.0788 from 656 to 486 nm, for an Abbe number of 21.5, which doesn't count, since the crystal absorbs at or near those wavelengths.", "Sunlight (AM1.5G) offers 26.5 mA/cm² above the band gap of 1.57 eV, of which a film 500 nm thick on a mirror, with no reflection at its front, absorbs 22.6 by direct transitions. With only the radiative loss of a perfect absorber with that gap, a film's efficiency would be 26.3%. That is as uncertain as the absorption near the edge.", "The shift exceeds the gap that it corrects, so the strength of the absorption near the edge is uncertain. Where that absorption is strong, the index is uncertain too, even at long wavelengths. In a magnet one shift for all transitions is crude, and those within an ion's own shell, which colour many such crystals, are missing. Its magnetic order, with its orbitals, has less symmetry than the given structure, and so adds to any difference between polarisations. Domains, or warmth, would average that part out. Local fields would lower the index and the absorption most for light polarised perpendicular to its chains. With uranium, spin–orbit coupling could lower the edge by anything from almost nothing to about 1.2 eV, and no value from this spectrum is corrected for that. If p, d or f levels of uranium and I form a band edge, spin–orbit coupling mixes them, which can brighten a weak or forbidden transition, though not one that parity forbids, and can shrink the spread between polarisations. r²SCAN+rVV10 misplaces the f levels of uranium, so the transitions from or to them are unreliable.", "The remaining notes are on the crystal's structure and ground state.", "A distortion to a lower symmetry strains the crystal by up to 0.3% and shifts atoms by up to 0.06 Å, which is averaged out in the structure that is given."]}, "run_times": {"this_property": ["HSE06 single point with band energies, 2 runs (10 atoms, 30 k-points, bands at 11 k-points, spin-polarised): 12 to 15 min each on 16 vCPUs (Intel Xeon).", "PBEsol+U single point, 2 runs (10 atoms, 12 k-points, spin-polarised): 38 to 85 s each on 4 vCPUs (Intel Xeon).", "PBEsol+U search for the lowest filling of the orbitals (10 atoms, 12 k-points, spin-polarised, light settings): 2.1 min on 4 vCPUs (Intel Xeon).", "r²SCAN+rVV10 single point with independent-particle optics, 2 runs (10 atoms, 128 k-points, spin-polarised): 3.5 min (1 k-point for the optics, 41 empty bands) and 17 min (78 empty bands, k·p interpolation between the k-points) on 16 vCPUs (Intel Xeon).", "Together these used 13 vCPU-hours."]}}